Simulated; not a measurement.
{"formula": "Lu4Zn5Ge6", "space_group": "Cmc2_1", "property": "plasma frequency and Fermi velocity", "method": {"name": "r²SCAN", "program": "The DFT code and BoltzTraP2 26.3.1", "known_error": "In our tests on 28 metals, its plasma frequencies missed the measured ones by 13% in the median and were mostly too high, most of all in the magnets Fe and FeSn, at 1.7 and 2.6 times the measured."}, "notes": ["BoltzTraP2 interpolated the bands from 9328 irreducible k-points. The sums over the Fermi surface are at 300 K, without spin–orbit coupling. The plasma frequency is Drude's, unscreened. All electrons are taken to have one mean free path λ, which isn't calculated. Correlations that make electrons heavier are left out."], "caution": "Some of these results are doubtful; see the notes after them.", "values": {"plasma_frequency_eV": 1.33, "rms_fermi_velocity_1e5_m_per_s": 4.21, "resistivity_times_mean_free_path_1e-16_ohm_m2": 126, "lowest_plasma_frequency_eV": 1.0, "highest_plasma_frequency_eV": 1.5, "resistivity_times_mean_free_path_along_best_axis_1e-16_ohm_m2": 102, "resistivity_times_mean_free_path_along_worst_axis_1e-16_ohm_m2": 208}, "structure": {"cell": {"a": 4.153, "b": 18.239, "c": 15.023}, "sites": [["Lu", "4a", 0, 0.0157, 0], ["Lu", "4a", 0, 0.032, 0.263], ["Lu", "4a", 0, 0.1678, 0.8034], ["Lu", "4a", 0, 0.1751, 0.4438], ["Zn", "4a", 0, 0.151, 0.1262], ["Zn", "4a", 0, 0.3002, 0.1241], ["Zn", "4a", 0, 0.3453, 0.7714], ["Zn", "4a", 0, 0.35, 0.4812], ["Zn", "4a", 0, 0.4344, 0.1847], ["Ge", "4a", 0, 0.1139, 0.6168], ["Ge", "4a", 0, 0.2238, 0.985], ["Ge", "4a", 0, 0.2283, 0.2655], ["Ge", "4a", 0, 0.4307, 0.9057], ["Ge", "4a", 0, 0.4344, 0.6282], ["Ge", "4a", 0, 0.4395, 0.3538]], "relaxed_in": "r²SCAN", "starting_structure": "a measured one from the Crystallography Open Database"}, "ground_state": {"method": "r²SCAN", "program": "dft", "energy_above_hull_meV_per_atom": 0, "magnetic_order": "none"}, "notes_on_the_results": {"notes": ["The plasma frequency is 1.50 eV along a, 1.43 along c and 1.00 along b, with a root mean square of 1.33. On their own k-mesh, these sums have 0.073 states per eV and atom at the Fermi level.", "The resistivity times λ is 102 × 10⁻¹⁶ Ω m² along a, 108 along c and 208 along b, with a harmonic mean of 126.", "In this method it has few carriers, whose number rests on a slight overlap of the bands, so these figures are only rough.", "The remaining notes are on the crystal's structure and ground state.", "The ground state's bands, in r²SCAN, touch or overlap only slightly, and that functional can close a real gap."]}, "run_times": {"this_property": ["r²SCAN single point with band energies, 42 runs (30 atoms, 96 k-points): from 73 s (bands at 44 k-points) to 11 min (bands at 466 k-points) on 16 vCPUs, summing to 4.8 h.", "BoltzTraP2, band interpolation and Boltzmann transport, 5 runs (30 atoms): from 3 s (8 bands, 44 irreducible k-points) to 9 s (8 bands, 1,265 irreducible k-points) on 4 vCPUs (AMD EPYC), summing to 22 s.", "BoltzTraP2, band interpolation and Boltzmann transport, 2 runs (30 atoms, 8 bands): 36 s (3,440 irreducible k-points) and 5.2 min (9,328 irreducible k-points) on 32 vCPUs (AMD EPYC).", "Together these used 81 vCPU-hours."]}}